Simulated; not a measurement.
{"formula": "CaSn2Te3", "space_group": "P-3m1", "property": "band gap", "method": {"name": "HSE06, without phonons or spin–orbit coupling, but for the values that name the coupling", "program": "dft", "known_error": "In our tests on 27 semiconductors to which it gave under 1 eV, HSE06 missed the measured gap by 0.2 eV on average."}, "notes": ["The change that spin–orbit coupling makes to the gap is from HSE06 made self-consistent with it.", "In our tests on 16 gaps under 4 eV, HSE06 with the coupling was 0.2 eV narrower than measured on average, and it can be 1 eV narrower in an ionic crystal."], "structure": {"cell": {"a": 4.492, "c": 11.07}, "sites": [["Ca", "1a", 0, 0, 0], ["Sn", "2d", "1/3", "2/3", 0.3353], ["Te", "1b", 0, 0, 0.5], ["Te", "2d", "1/3", "2/3", 0.8336]], "relaxed_in": "r²SCAN+rVV10", "starting_structure": "a calculated one from the Open Quantum Materials Database"}, "values": {"band_gap_eV": 0.92, "gap_type": "direct", "valence_top_at": "Γ", "conduction_bottom_at": "Γ", "least_direct_gap_eV": 0.92, "band_gap_with_spin_orbit_eV": 0.71, "least_direct_gap_with_spin_orbit_eV": 0.71}, "ground_state": {"method": "r²SCAN+rVV10", "program": "dft", "energy_above_hull_meV_per_atom": 41, "band_gap_eV": 0.75, "band_gap_with_spin_orbit_eV": 0.52, "magnetic_order": "none"}, "notes_on_the_results": {"notes": ["The remaining notes are on the crystal's structure and ground state.", "Another structure of this formula, one from Alexandria in space group Immm, lies 12 meV per atom below the crystal."]}, "run_times": {"this_property": ["HSE06 single point with band energies (6 atoms, 72 k-points, bands at 2 k-points): 23 s on 16 vCPUs (AMD EPYC).", "HSE06 single point (6 atoms, 36 k-points): 9 s on 16 vCPUs (AMD EPYC).", "HSE06+SOC single point (6 atoms, 36 k-points): 33 s on 16 vCPUs (AMD EPYC).", "Together these used 17 vCPU-minutes."]}}